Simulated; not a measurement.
{"formula": "MgAlB4", "space_group": "Pbam", "property": "Bader charges", "method": {"name": "r²SCAN, with Bader's analysis of the density", "program": "our DFT code", "known_error": "In our tests on over 100 crystals, our DFT code's and VASP's mean charges of an element differed by 0.01 e in the median, and by about 0.3 e at most, in perchlorates, where our DFT code's match a calculation with all the electrons."}, "notes": ["Sites are numbered by element in the order of the structure's list, and are given only where an element's atoms differ by 0.05 e or more.", "A Bader charge is not an oxidation state: in a salt it's usually smaller, and in an alloy it also counts how the atoms share the space.", "Our own script averages the atoms' charges, and gives any maximum of the density on a bond between two like atoms of a non-metal or metalloid to those atoms.", "Electrons between the atoms, as in an electride, count as an atom's unless the density has a maximum there."], "caution": "The crystal's structure or ground state is in some doubt; see the notes after the results.", "structure": {"cell": {"a": 5.884, "b": 11.311, "c": 3.353}, "sites": [["Mg", "4g", 0.128, 0.1507, 0], ["Al", "4g", 0.1414, 0.4092, 0], ["B", "4h", 0.0179, 0.6961, 0.5], ["B", "4h", 0.1156, 0.5501, 0.5], ["B", "4h", 0.1321, 0.9708, 0.5], ["B", "4h", 0.2018, 0.8137, 0.5]], "relaxed_in": "r²SCAN", "starting_structure": "a calculated one from the Open Quantum Materials Database"}, "values": {"mean_charges_e": {"Mg": 1.71, "Al": 2.32, "B": -1.01}, "charges_of_unlike_sites_e": {"B1": -0.9, "B2": -1.25, "B3": -0.83, "B4": -1.05}, "mean_basin_volumes_Å3": {"Mg": 5.2, "Al": 4.1, "B": 11.6}}, "ground_state": {"method": "r²SCAN", "program": "our DFT code", "energy_above_hull_meV_per_atom": 44, "magnetic_order": "none"}, "notes_on_the_results": {"notes": ["The remaining notes are on the crystal's structure and ground state.", "The crystal lies 44 meV per atom above another structure of this formula, one from the Materials Project in space group P6/mmm."]}, "run_times": {"this_property": ["Our DFT code, r²SCAN single point with Bader charges (24 atoms, 396 k-points): 18 s on 16 vCPUs (Intel Xeon)."]}}